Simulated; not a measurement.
{"formula": "Ba3N2", "space_group": "P-3m1", "property": "electric field gradients and quadrupole couplings", "method": {"name": "r²SCAN+rVV10", "program": "dft", "known_error": "In our tests on 74 crystals, none a known magnet or with a U, 83 quadrupole couplings lay typically 10% from the measured ones, but small ones can be far off, and in four salts with nearly degenerate d orbitals Fe's Mössbauer splittings were mostly 1.6 to 3 times too large."}, "notes": ["The gradients are for atoms at rest. Vzz is the tensor's principal value of largest size. A coupling is the size of eQVzz/h, for the isotope's tabulated quadrupole moment Q (Stone, IAEA, INDC(NDS)-0833, 2021). A site's number counts its element's sites in the structure's order.", "The gradients are those of the magnetic state, whose order, uneven filling of the orbitals or slight distortion can give a site a gradient or an asymmetry that the structure's symmetry forbids. Where it makes a site's atoms differ, the largest is given. An NQR line leaves out the hyperfine field of that order, which would split it."], "caution": "Some of these results are doubtful; see the notes after them.", "structure": {"cell": {"a": 3.957, "c": 10.665}, "sites": [["Ba", "1a", 0, 0, 0], ["Ba", "2d", "1/3", "2/3", 0.2902], ["N", "2d", "1/3", "2/3", 0.8264]], "relaxed_in": "r²SCAN+rVV10", "starting_structure": "a calculated one from the Alexandria database"}, "values": {"sites": {"Ba1": {"Vzz_1e21_V_per_m2": -9.15, "asymmetry": 0.0, "isotope": "137Ba", "quadrupole_coupling_size_MHz": 52.2, "highest_NQR_line_MHz": 26.1}, "Ba2": {"Vzz_1e21_V_per_m2": 9.81, "asymmetry": 0.0, "isotope": "137Ba", "quadrupole_coupling_size_MHz": 56.0, "highest_NQR_line_MHz": 28.0}, "N": {"Vzz_1e21_V_per_m2": 0.06, "asymmetry": 0.0, "Vzz_axis": "along c", "isotope": "14N", "quadrupole_coupling_size_MHz": 0.032, "highest_NQR_line_MHz": 0.024}}}, "ground_state": {"method": "r²SCAN+rVV10", "program": "dft", "energy_above_hull_meV_per_atom": 84, "magnetic_order": "ferromagnetic", "kind_of_order_is_decided_in_this_method": false}, "notes_on_the_results": {"notes": ["At N, a coarser mesh of k-points changes the gradient by 47%.", "By Löwdin's projections, N's p orbital along the axis of Vzz holds 1.38 electrons, and the two across it 1.35 each on average. These counts move charge from anions to cations, so they compare only between sites with like neighbours, and to about 0.03 electron. In our tests an imbalance of under 0.2 electron followed the gradient poorly.", "At Ba1 and Ba2, a coarser mesh of k-points may change the gradient by up to a quarter, or by 0.04 × 10²¹ V/m² where it is small.", "The remaining notes are on the crystal's structure and ground state.", "The magnetic order is undecided, since the lowest states are too close to rank with confidence. DFT often gives a metal weak moments that the real one lacks, so this one's may not be real."]}, "run_times": {"this_property": ["r²SCAN+rVV10 single point with electric field gradients, 2 runs (5 atoms, spin-polarised): 26 s (1,536 k-points) and 54 s (3,087 k-points) on 16 vCPUs.", "r²SCAN+rVV10 single point (5 atoms, 845 k-points, spin-polarised): 16 s on 16 vCPUs (AMD EPYC).", "Together these used 26 vCPU-minutes."]}}